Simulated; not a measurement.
{"formula": "RbBa2BiO5", "space_group": "Immm", "property": "Bader charges", "method": {"name": "r²SCAN, with Bader's analysis of the density", "program": "our DFT code", "known_error": "In our tests on over 100 crystals, our DFT code's and VASP's mean charges of an element differed by 0.01 e in the median, and by about 0.3 e at most, in perchlorates, where our DFT code's match a calculation with all the electrons."}, "notes": ["A Bader charge is not an oxidation state: in a salt it's usually smaller, and in an alloy it also counts how the atoms share the space.", "Our own script averages the atoms' charges, and gives any maximum of the density on a bond between two like atoms of a non-metal or metalloid to those atoms.", "The values leave out spin–orbit coupling.", "The remaining notes are on the crystal's structure and ground state.", "The gap in r²SCAN is typically 20 to 30% too narrow, by our tests."], "values": {"mean_charges_e": {"Rb": 0.85, "Ba": 1.54, "Bi": 2.51, "O": -1.29}, "mean_basin_volumes_Å3": {"Rb": 27.0, "Ba": 25.1, "Bi": 12.7, "O": 16.4}}, "structure": {"cell": {"a": 4.304, "b": 6.557, "c": 12.162}, "sites": [["Rb", "2a", 0, 0, 0], ["Ba", "4j", 0.5, 0, 0.2757], ["Bi", "2c", 0.5, 0.5, 0], ["O", "2d", 0.5, 0, 0.5], ["O", "8l", 0, 0.2171, 0.3715]], "relaxed_in": "r²SCAN", "starting_structure": "a calculated one from the Alexandria database"}, "ground_state": {"method": "r²SCAN", "program": "our DFT code", "energy_above_hull_meV_per_atom": 0, "magnetic_order": "none"}, "run_times": {"this_property": ["Our DFT code, r²SCAN single point with Bader charges (9 atoms, 243 k-points): 23 s on 4 vCPUs (Intel Xeon)."]}}